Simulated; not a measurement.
{"formula": "InGaO3", "space_group": "P6_3/mmc", "property": "point defect", "of": {"defect": "In on Ga's site"}, "method": {"name": "HSE06 supercell at one k-point, with the atoms relaxed from where r²SCAN left them after a search in PBEsol, and corrected for its size, with r²SCAN's changes of energy in a larger supercell of 190 atoms", "program": "VASP 6.6.1, with our DFT code for the band gap and the permittivities, and pydefect 0.10.1 for the correction", "known_error": "This sort of defect wasn't checked systematically, but donors' levels deeper than 0.1 eV were 0.3 eV from measured ones on average, and anion vacancies' 0.5 eV; those tests had no larger supercell and no relaxation in the hybrid."}, "notes": ["Charges from +2 to −2 were calculated, in a supercell of 90 atoms whose images lie 10.0 Å apart. There, at one mean-value k-point, away from Γ, VASP relaxed 18 defect structures with PBEsol, and then, with r²SCAN, the best at each charge that the defect held. A relaxation stops, often at its first step in the second functional, once it is predicted to gain under 4 meV more in the first or 8 meV in the second, and that gain is counted. One that runs out of steps may have up to 50 meV left. The size correction (after Kumagai and Oba) uses a static permittivity of 9.6 to 16.1 by axis.", "An electron that might trap itself beside it wasn't sought.", "The remaining notes are on the crystal's structure and ground state.", "The gap of an oxide of Zn, Cd, In or tetravalent Sn in r²SCAN is often half the real one."], "caution": "Some of these results are doubtful; see the notes after them.", "structure": {"cell": {"a": 3.321, "c": 12.045}, "sites": [["In", "2a", 0, 0, 0], ["Ga", "2c", "1/3", "2/3", 0.25], ["O", "2b", 0, 0, 0.25], ["O", "4f", "1/3", "2/3", 0.0875]], "relaxed_in": "r²SCAN", "starting_structure": "a measured one from the Crystallography Open Database"}, "values": {"stable_charges": null, "transition_levels": null}, "ground_state": {"method": "r²SCAN", "program": "our DFT code", "energy_above_hull_meV_per_atom": 0, "magnetic_order": "none"}, "notes_on_the_results": {"notes": ["VASP then relaxed the perfect cell and three of the defect's structures in HSE06, on the same lattice. The perfect cell's atoms hardly moved. The valence-band top is the perfect cell's highest level, moved by r²SCAN's step from its k-point to the true top, and the gap of 3.3 eV is HSE06's by our DFT code.", "With r²SCAN, VASP also relaxed the states that are stable or nearly so in a larger supercell, of 190 atoms whose images lie 13.8 Å apart, and corrected them likewise. That changed their energies by −0.10 eV at +2, −0.12 eV at +1 and −0.04 eV at 0. HSE06 wasn't run in that cell, and its energies at those charges are given the same changes.", "Its levels in HSE06 aren't settled, since the study in r²SCAN, with self-interaction taken out, traps a hole on it, and the hybrid binds it less than that study does, and by under 0.6 eV if at all, starting from a structure from that study.", "Counting from the valence-band top, the study from r²SCAN's energies, in the same gap, has (+1/0) at 0.61 eV. That study's energy at a charge of +1 isn't plain r²SCAN's, whose self-interaction tends to spread a carrier. The trapped hole's energy is taken from its orbital, as calculated in the same structure without that carrier. Not all of that study's levels are settled.", "These further numbers aren't settled. By HSE06's own states, at +2, +1 and 0, the metastable (+1/0) lies 0.27 eV above the valence-band top, and (+2/0) lies 0.33 eV above the valence-band top."]}, "run_times": {"this_property": ["Our DFT code, r²SCAN single point (10 atoms, 98 k-points): 6 s on 4 vCPUs (Intel Xeon Platinum 8259CL).", "Our DFT code, HSE06 single point with band energies (10 atoms, 98 k-points, bands at 5 k-points): 22 s on 16 vCPUs (AMD EPYC).", "Our DFT code, r²SCAN single point with band energies (10 atoms, 243 k-points, bands at 4 k-points): 4 s on 4 vCPUs (AMD EPYC 9R05).", "Our DFT code, r²SCAN DFPT Γ-point phonons, permittivity and Born charges with their ground state (10 atoms, 192 k-points, further k-points of its own for the field's response): 4 s on one H100 GPU.", "pydefect, finite-size charge corrections, 24 runs: 2 to 6 s each on 4 vCPUs (AMD EPYC), summing to 62 s.", "Its runs, timed or not, include those on the perfect crystal, and the semilocal search for the defect's structures."]}}